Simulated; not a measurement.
{"formula": "Ge2TeSe", "space_group": "Pm", "property": "point defect", "of": {"defect": "Se on Te's site"}, "method": {"name": "HSE06 supercell at one k-point, with the atoms held where r²SCAN+rVV10 left them after a search in PBEsol, and corrected for its size", "program": "VASP 6.6.1, with our DFT code for the band gap and the permittivities, and pydefect 0.10.1 for the correction", "known_error": "This sort of defect wasn't checked systematically, but donors' levels deeper than 0.1 eV were 0.3 eV from measured ones on average, and anion vacancies' 0.5 eV; those tests had no host whose gap r²SCAN closes."}, "notes": ["An electron that might trap itself beside it wasn't sought. Only the nearest neighbours are listed, so longer bonds may be left out."], "caution": "Some of these results are doubtful; see the notes after them.", "structure": {"cell": {"a": 4.276, "b": 4.045, "c": 5.91, "beta": 94.32}, "sites": [["Ge", "1a", 0, 0, 0], ["Ge", "1b", 0.4645, 0.5, 0.4688], ["Te", "1a", 0.9223, 0, 0.5162], ["Se", "1b", 0.3965, 0.5, 0.03]], "relaxed_in": "r²SCAN+rVV10", "starting_structure": "an ordered model of a disordered alloy, made by putting other elements into a structure from the Materials Project or the Crystallography Open Database and relaxing it with the learned potential PET-OMat"}, "values": {"host_band_gap_eV": 0.2, "stable_charges": [0], "transition_levels": []}, "ground_state": {"method": "r²SCAN+rVV10", "program": "our DFT code", "energy_above_hull_meV_per_atom": 58, "magnetic_order": "none"}, "notes_on_the_results": {"notes": ["Charges from +2 to −2 were calculated, in a supercell of 48 atoms whose images lie 11.1 Å apart. There, at one mean-value k-point, away from Γ, VASP relaxed 13 defect structures with PBEsol, and then, with r²SCAN+rVV10, the best at each charge that the defect held. A relaxation stops, often at its first step in the second functional, once it is predicted to gain under 4 meV more in the first or 8 meV in the second, and that gain is counted. One that runs out of steps may have up to 50 meV left. The size correction (after Kumagai and Oba) uses a static permittivity of 37 to 99 by axis, from our DFT code's perturbation theory with r²SCAN. That functional gives this crystal next to no gap, so the permittivity is a rough one, from a coarse k-mesh that avoids the points of high symmetry.", "VASP then ran HSE06 on one of the defect's structures and on the perfect cell, with the atoms held. Those are the states that were stable in r²SCAN or might become so, and the hybrid hasn't tested any other charge. The valence-band top is the perfect cell's highest level, moved by r²SCAN's step from its k-point to the true top, and the gap of 0.2 eV is HSE06's by our DFT code. Spin–orbit coupling is left out, and may narrow that gap by up to a few tenths of an eV.", "The defect is neutral at every Fermi level, with no level found in the gap. No positive state was found to be stable in the gap. No negative state was found to be stable in the gap.", "Counting from the valence-band top, the study from r²SCAN+rVV10's energies, in the same gap, has no level in the gap.", "At a charge of 0, it has 6 Ge at 2.63 to 3.11 Å, where Te had 6 Ge at 2.81 to 3.10 Å.", "In r²SCAN+rVV10 the crystal's bands meet or nearly do, so its step to the valence-band top is rough.", "The remaining notes are on the crystal's structure and ground state.", "The ground state's bands, in r²SCAN+rVV10, touch or overlap only slightly, and that functional can close a real gap."]}, "run_times": {"this_property": ["Our DFT code, r²SCAN single point, 2 runs (4 atoms): 5 s (90 k-points) and 8 s (350 k-points) on 4 vCPUs (AMD EPYC).", "Our DFT code, r²SCAN single point with band energies, 6 runs (4 atoms): from 6 s (216 k-points, bands at 20 k-points) to 15 s (216 k-points, bands at 339 k-points) on 4 vCPUs (AMD EPYC), summing to 53 s.", "Our DFT code, r²SCAN single point with band energies (4 atoms, 216 k-points, bands at 2,024 k-points): 24 s on 16 vCPUs (AMD EPYC).", "Our DFT code, HSE06 single point with band energies, 4 runs (4 atoms, 168 k-points): from 54 s (bands at 3 k-points) to 3.1 min (bands at 9 k-points) on 16 vCPUs, summing to 6.4 min.", "Our DFT code, r²SCAN DFPT permittivity and Born charges with their ground state (4 atoms, 72 k-points): 79 s on 4 vCPUs (AMD EPYC).", "Our DFT code, r²SCAN DFPT Γ-point phonons with their ground state (4 atoms, 72 k-points): 3.1 min on 4 vCPUs (AMD EPYC).", "pydefect, finite-size charge corrections, 12 runs: 2 to 3 s each on 4 vCPUs, summing to 32 s.", "Its runs, timed or not, include those on the perfect crystal, and the semilocal search for the defect's structures."]}}